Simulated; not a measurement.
{"formula": "LaCoGe3", "space_group": "I4mm", "property": "vacancy", "of": {"defect": "La vacancy", "charge": 0}, "method": {"name": "r²SCAN supercell, relaxed in a fixed cell", "program": "dft", "known_error": "In 25 pure metals the vacancy's energy was 0.3 eV from the measured one on average and up to 1.1 eV off; no alloy or metallic compound was checked, and of magnetic compounds only two oxides, whose O vacancies were 0.3 and 0.9 eV too high."}, "notes": ["It is in a supercell of 50 atoms that repeats every 9.7 Å.", "In the compound the chemical potential of La is at most its element's, and wherever it is lower, the vacancy costs less by as much."], "structure": {"cell": {"a": 4.342, "c": 9.855}, "sites": [["La", "2a", 0, 0, 0], ["Co", "2a", 0, 0, 0.3341], ["Ge", "2a", 0, 0, 0.5667], ["Ge", "4b", 0, 0.5, 0.2415]], "relaxed_in": "r²SCAN", "starting_structure": "a measured one from the Crystallography Open Database"}, "values": {"formation_energy_with_its_atom_put_in_its_element_eV": 4.11, "the_same_with_no_atom_moved_eV": 4.58, "element_as": "double hcp La (space group P6_3/mmc)", "change_of_net_moment_muB": 0.0}, "ground_state": {"method": "r²SCAN", "program": "dft", "energy_above_hull_meV_per_atom": 0, "magnetic_order": "none"}, "notes_on_the_results": {"notes": ["Relaxing moves the nearest atoms: 12 Ge by 0.04 to 0.19 Å inwards; 5 Co by 0.03 Å outwards.", "A learned potential (PET-OMat) gave DFT its first guess, and found no other low minimum by pushing the atoms around this vacancy."]}, "run_times": {"this_property": ["The learned potential PET-OMat, relaxations of a supercell with a vacancy (49 atoms, 1 defect position): 21 s on 16 vCPUs (AMD EPYC).", "r²SCAN relaxation in a fixed cell, 2 runs (18 k-points): 83 s (50 atoms, 4 steps) and 1.7 min (49 atoms, 5 steps) on 16 vCPUs (Intel Xeon).", "r²SCAN single point, 5 runs: from 29 s (49 atoms, 18 k-points) to 5.0 min (49 atoms, 150 k-points) on 16 vCPUs, summing to 11 min.", "r²SCAN single point (5 atoms, 180 k-points): 18 s on 4 vCPUs (Intel Xeon).", "Together these used 3.7 vCPU-hours.", "Its runs, timed or not, include those on the perfect crystal, but not any shared ones behind its element's energy."]}}